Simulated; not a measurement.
{"formula": "Rb2HgO2", "space_group": "I4/mmm", "property": "Seebeck coefficient against doping and temperature", "of": {"carriers": "holes"}, "method": {"name": "Boltzmann equation at a constant relaxation time, on r²SCAN's bands with spin–orbit coupling", "program": "The DFT code and BoltzTraP2 26.3.1", "known_error": "In our only tests with gaps over 1 eV in r²SCAN, on three oxides and TiCoSb, whose gaps reach 2.2 eV, it fell short of all 14 measured coefficients, typically by a third."}, "notes": ["BoltzTraP2 interpolated the bands from 167 k-points that symmetry leaves distinct, and misses further points near the edges by about 1 meV.", "Each mass is that of one parabolic band with as many holes and the same conductivity or Seebeck coefficient.", "The values without an axis are for grains of all orientations side by side.", "While one sign of carrier conducts, the coefficient depends on how the relaxation time changes with energy, and not on its length. The second set of values has scattering in proportion to the density of states, which in doped crystals missed measurements by more, nearly always falling short, and sometimes had the wrong sign.", "Doping only moves the Fermi level in the static crystal's bands, which is crude at 10²¹ per cm³. Phonon drag and polarons are left out, and whether the crystal can be so doped or so heated isn't calculated.", "The remaining notes are on the crystal's structure and ground state.", "The gap in r²SCAN is typically 20 to 30% too narrow, by our tests."], "caution": "Some of these results are doubtful; see the notes after them.", "values": {"net_doping_per_cm3": [1e+18, 1e+19, 1e+20, 1e+21], "seebeck_coefficient_microvolt_per_K": {"300 K": [662, 465, 277, 146], "600 K": [803, 605, 409, 225], "900 K": [851, 653, 455, 260]}, "seebeck_coefficient_with_scattering_by_density_of_states_microvolt_per_K": {"300 K": [562, 364, 175, 37], "600 K": [694, 496, 300, 129], "900 K": [774, 576, 379, 195]}, "seebeck_coefficient_by_axis_microvolt_per_K": {"a": {"300 K": [666, 469, 282, 151], "600 K": [810, 612, 415, 231], "900 K": [857, 658, 460, 265]}, "c": {"300 K": [640, 443, 253, 114], "600 K": [757, 559, 362, 177], "900 K": [801, 603, 405, 209]}}, "conductivity_over_relaxation_time_1e18_per_ohm_m_s": {"300 K": [0.008, 0.079, 0.76, 6.1], "600 K": [0.0055, 0.054, 0.54, 4.9], "900 K": [0.0043, 0.043, 0.43, 4.1]}, "conductivity_over_relaxation_time_by_axis_1e18_per_ohm_m_s": {"a": {"300 K": [0.01, 0.1, 0.96, 7.9], "600 K": [0.0072, 0.072, 0.71, 6.6], "900 K": [0.0058, 0.058, 0.58, 5.6]}, "c": {"300 K": [0.0039, 0.039, 0.37, 2.5], "600 K": [0.002, 0.02, 0.2, 1.6], "900 K": [0.0013, 0.013, 0.13, 1.1]}}, "fermi_level_below_the_valence_band_top_eV": {"300 K": [-0.13, -0.07, -0.01, 0.08], "600 K": [-0.34, -0.22, -0.1, 0.03], "900 K": [-0.58, -0.4, -0.22, -0.04]}, "conductivity_mass_in_electron_masses": {"300 K": [3.5, 3.6, 3.7, 4.6], "600 K": [5.2, 5.2, 5.2, 5.7], "900 K": [6.5, 6.5, 6.6, 6.9]}, "seebeck_mass_in_electron_masses": {"300 K": [3.7, 3.7, 3.9, 5.9], "600 K": [5.5, 5.5, 5.6, 6.0], "900 K": [5.3, 5.3, 5.3, 5.3]}, "highest_power_factor_over_relaxation_time_1e10_W_per_m_K2_s": {"300 K": 13, "600 K": 25, "900 K": 28}, "doping_at_that_power_factor_per_cm3": {"300 K": 1e+21, "600 K": 1e+21, "900 K": 1e+21}, "seebeck_coefficient_at_that_power_factor_microvolt_per_K": {"300 K": 146, "600 K": 225, "900 K": 260}, "gap_of_these_bands_eV": 2.49}, "structure": {"cell": {"a": 4.135, "c": 14.246}, "sites": [["Rb", "4e", 0, 0, 0.3328], ["Hg", "2a", 0, 0, 0], ["O", "4e", 0, 0, 0.1381]], "relaxed_in": "r²SCAN", "starting_structure": "a measured one from the Crystallography Open Database"}, "ground_state": {"method": "r²SCAN", "program": "dft", "energy_above_hull_meV_per_atom": 0, "magnetic_order": "none"}, "notes_on_the_results": {"notes": ["The bands have a gap of 2.49 eV, against a gap of 2.58 eV without spin–orbit coupling.", "Within 0.3 eV of their top, the valence bands have maxima at Γ (one valley), at Γ (one valley, 0.14 eV lower) and at the zone-boundary point k = (0.5, 0.5, 0.5) (2 valleys, 0.22 eV lower). Here k is in the reciprocal axes of the conventional cell. Valleys with a barrier of under 15 meV between them count as one.", "The highest power factor is sought among the dopings of 10¹⁷ to 10²¹ per cm³ that give the coefficient the carriers' own sign, and leave the Fermi level within 0.5 eV of the gap. At 300, 600 and 900 K it is still rising at one of those limits."]}, "run_times": {"this_property": ["r²SCAN+SOC single point with band energies, 2 runs (5 atoms, 72 k-points): 6 s (bands at 18 k-points) and 15 s (bands at 48 k-points) on 4 vCPUs.", "r²SCAN+SOC single point with band energies (5 atoms, 72 k-points, bands at 137 k-points): 14 s on 16 vCPUs (Intel Xeon).", "BoltzTraP2, band interpolation and Boltzmann transport (5 atoms, 6 bands, 167 irreducible k-points): 6 s on 4 vCPUs (AMD EPYC).", "BoltzTraP2, band interpolation and search for valleys (5 atoms, 6 bands, 167 irreducible k-points): 3 s on 4 vCPUs (AMD EPYC).", "Together these used 5.7 vCPU-minutes."]}}